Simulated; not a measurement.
{"material": "amorphous Ti₃₁La₂₈Zr₂₄W₁₇ oxide", "family": "optical oxide films and glasses", "design": {"base": "Ti", "second": "La", "second_percent": 28, "third": "Zr", "third_percent": 24, "fourth": "W", "fourth_percent": 17}, "nominal_atomic_percent": {"La": 9.24, "O": 67.0, "Ti": 10.23, "W": 5.61, "Zr": 7.92}, "method": "One cell of this glass, which learned potentials quenched from the melt and DFT then relaxed. One cell's values scatter about the glass's. Springs kept the hot anions from pairing. So fast a quench leaves more disorder than a real glass has, and the composition may really crystallise or unmix. VASP then calculated the cells in r²SCAN+rVV10 at one k-point, without spin. A cell counts as relaxed if no force is over 0.15 eV/Å. A learned potential proposes how the ions follow a strain or a field, and directions in which it slides are pinned. That can leave one cell's modulus a fifth too high. The moduli are Voigt's averages, an upper bound. Neighbours are counted within 1.32 times the cation's usual distance to its three nearest anions, and their means are over the cations. The mean bond length averages each kind of bond's median. The formation energy is from the elements' crystals and molecules, whose runs had their own cutoff and k-meshes, with no correction. The electrons' responses are plain r²SCAN's. The spectrum is of independent electrons on a finer mesh, with the empty bands raised by HSE06's shift. Tauc's line is fitted where α is 30,000 to 200,000 per cm, and no gap is given where it ends well below the cells' lowest transitions. The index is at 633 nm, from ε∞ in a finite field, with that spectrum's dispersion.", "check_against_measurements": {"summary": "Against measurements on dense films and bulk glasses of oxides and oxynitrides, this method's mean error, and its root-mean-square error in a change, were: density 1% low and 5% (45 cases); Young's modulus 18% low and 21% (29 cases); index 1% high and 3% (34 cases); dielectric constant κ 3% low and 37% (76 cases); Tauc gap 13% low and 23% (31 cases, and 1 with no value). Over amorphous materials of all sorts, they were 1% high and 2% for 50 bond lengths, and 1% high and 13% for 53 coordination numbers. No formation energy or thermal conductivity was compared.", "properties": {"density": {"bar": "met", "least_change_taken_as_resolved": "12%"}, "Young's modulus": {"bar": "missed, with an error in a change of 21% (23% among films), against a bar of 11% and 64% for predicting no change", "least_change_taken_as_resolved": "26%"}, "refractive index": {"bar": "missed, with an error in a change of 4.1% among films, against a bar of 3.5% and 19% for predicting no change", "least_change_taken_as_resolved": "7%"}, "dielectric constant κ": {"bar": "missed, with an error in a change of 37% (45% among films), against a bar of 15% and 90% for predicting no change", "least_change_taken_as_resolved": "57%"}, "Tauc gap": {"bar": "missed, with an error in a change of 23%, against a bar of 9% and 39% for predicting no change", "least_change_taken_as_resolved": "26%"}, "mean bond length": {"bar": "missed, with an error in a change of 2.7% among films, against a bar of 2% and 22% for predicting no change", "least_change_taken_as_resolved": "4%"}, "mean coordination number": {"bar": "missed, with an error in a change of 13% (15% among films), against a bar of 10% and 69% for predicting no change", "least_change_taken_as_resolved": "17%"}}}, "atoms_in_the_cell": {"La": 8, "O": 65, "Ti": 11, "W": 5, "Zr": 8}, "density_g_per_cm3": 5.582, "youngs_modulus_gpa": 94.085, "mean_coordination": 6.375, "mean_bond_length_angstrom": 2.175, "formation_energy_ev_per_atom": -3.324, "static_dielectric_constant": 23.971, "refractive_index": 2.188, "tauc_gap_ev": 4.126, "bulk_modulus_gpa": 93.049, "shear_modulus_gpa": 35.331, "electronic_dielectric_constant": 4.567, "hse06_gap_between_levels_at_gamma_ev": 3.981, "failures": [], "structure_from_the_learned_potential": {"cubic_cell_side_angstrom": 10.896, "positions_angstrom": {"La": [[0.925, 8.094, 0.558], [3.051, 7.707, 4.422], [10.76, 3.944, 10.189], [5.209, 1.503, 3.335], [7.306, 9.256, 3.57], [3.67, 4.627, 9.576], [6.734, 5.322, 3.968], [4.643, 1.154, 10.153]], "O": [[2.744, 2.515, 10.045], [1.493, 8.251, 8.476], [7.39, 1.191, 7.298], [9.771, 5.337, 8.509], [9.22, 7.952, 4.532], [8.472, 3.031, 9.626], [3.913, 7.873, 6.522], [1.143, 1.458, 5.709], [9.918, 8.012, 7.71], [4.248, 9.949, 3.726], [0.804, 2.661, 8.253], [9.78, 10.1, 2.823], [2.083, 5.556, 3.845], [5.599, 8.568, 0.341], [9.785, 9.829, 0.253], [6.049, 3.401, 10.13], [0.191, 3.955, 4.259], [7.384, 9.512, 6.599], [7.925, 6.033, 10.45], [3.975, 1.488, 5.532], [9.246, 3.864, 1.103], [7.917, 7.314, 2.029], [8.834, 5.725, 5.677], [9.432, 5.453, 3.015], [10.591, 1.677, 2.672], [10.331, 6.264, 0.562], [2.706, 10.757, 9.421], [4.818, 5.442, 5.326], [7.186, 0.565, 4.36], [0.1, 0.119, 8.582], [5.159, 6.096, 10.847], [7.113, 6.742, 7.734], [0.244, 4.997, 6.461], [7.368, 3.791, 7.112], [4.016, 0.14, 1.301], [6.298, 2.054, 1.387], [0.873, 7.408, 5.817], [4.805, 5.122, 7.725], [1.041, 3.794, 1.667], [0.412, 1.414, 0.029], [4.915, 7.562, 8.636], [7.071, 4.743, 1.649], [6.079, 3.072, 4.926], [1.212, 10.334, 1.496], [7.555, 9.172, 9.414], [2.613, 1.089, 3.321], [6.546, 7.342, 5.248], [10.276, 10.031, 5.628], [0.502, 7.583, 3.139], [2.593, 3.701, 6.476], [4.897, 7.017, 2.631], [1.503, 5.534, 9.269], [2.387, 10.089, 6.743], [5.078, 10.318, 8.281], [7.115, 10.142, 1.45], [5.07, 2.491, 8.058], [9.656, 2.862, 6.367], [2.905, 8.456, 2.001], [1.69, 9.777, 4.131], [3.861, 3.597, 2.616], [6.997, 0.74, 9.704], [8.424, 3.138, 3.814], [3.104, 8.008, 10.483], [8.779, 1.195, 0.803], [2.821, 5.811, 1.089]], "Ti": [[1.425, 1.183, 9.362], [7.363, 3.17, 0.555], [9.951, 3.494, 2.977], [9.124, 4.502, 7.021], [2.523, 0.45, 5.302], [5.311, 6.658, 6.757], [7.975, 10.449, 10.894], [0.877, 3.119, 6.468], [7.032, 2.658, 8.595], [6.843, 10.442, 8.066], [10.708, 9.143, 4.066]], "W": [[2.864, 10.384, 2.491], [4.376, 7.445, 0.912], [8.644, 5.902, 1.24], [2.441, 4.609, 2.372], [10.362, 0.472, 1.36]], "Zr": [[10.754, 6.073, 4.54], [4.571, 3.481, 6.37], [7.836, 2.074, 5.486], [0.509, 6.509, 7.825], [8.333, 7.774, 6.433], [6.615, 7.341, 9.627], [0.385, 9.632, 7.278], [3.434, 8.974, 8.352]]}}, "structure_relaxed_by_dft": {"cubic_cell_side_angstrom": 10.877, "positions_angstrom": {"La": [[0.966, 8.105, 0.371], [3.047, 7.628, 4.427], [10.778, 3.935, 10.171], [5.192, 1.483, 3.305], [7.267, 9.243, 3.581], [3.688, 4.615, 9.561], [6.689, 5.317, 3.943], [4.616, 1.165, 10.128]], "O": [[2.698, 2.538, 10.022], [1.453, 8.268, 8.555], [7.336, 1.203, 7.274], [9.76, 5.341, 8.521], [9.228, 7.925, 4.545], [8.44, 3.072, 9.594], [3.876, 7.861, 6.524], [1.099, 1.448, 5.682], [9.889, 8.005, 7.706], [4.342, 9.853, 3.629], [0.775, 2.666, 8.208], [9.765, 10.062, 2.806], [2.082, 5.495, 3.831], [5.648, 8.51, 0.403], [9.754, 9.829, 0.234], [6.027, 3.418, 10.122], [0.186, 3.913, 4.306], [7.384, 9.506, 6.589], [7.968, 6.05, 10.436], [3.954, 1.481, 5.54], [9.252, 3.878, 1.101], [7.911, 7.3, 2.065], [8.794, 5.704, 5.674], [9.45, 5.435, 3.019], [10.578, 1.656, 2.691], [10.352, 6.294, 0.59], [2.677, 10.748, 9.416], [4.777, 5.461, 5.306], [7.154, 0.57, 4.346], [0.067, 0.127, 8.579], [5.19, 6.083, 10.803], [7.116, 6.702, 7.728], [0.207, 4.99, 6.479], [7.319, 3.789, 7.089], [3.973, 0.136, 1.266], [6.281, 2.05, 1.361], [0.915, 7.369, 5.884], [4.77, 5.145, 7.693], [1.027, 3.773, 1.686], [0.416, 1.42, 0.035], [4.957, 7.592, 8.596], [7.075, 4.744, 1.64], [6.042, 3.076, 4.894], [1.212, 10.294, 1.488], [7.521, 9.183, 9.416], [2.647, 1.04, 3.336], [6.519, 7.349, 5.245], [10.298, 10.002, 5.6], [0.549, 7.538, 3.228], [2.556, 3.715, 6.399], [4.878, 6.91, 2.645], [1.515, 5.545, 9.279], [2.369, 10.078, 6.756], [5.051, 10.332, 8.278], [7.094, 10.173, 1.452], [5.027, 2.541, 8.051], [9.598, 2.863, 6.363], [2.895, 8.396, 1.955], [1.746, 9.729, 4.131], [3.881, 3.565, 2.579], [6.981, 0.781, 9.669], [8.412, 3.131, 3.788], [3.185, 8.017, 10.421], [8.78, 1.217, 0.793], [2.835, 5.791, 1.045]], "Ti": [[1.406, 1.193, 9.337], [7.365, 3.162, 0.547], [9.959, 3.465, 2.976], [9.072, 4.5, 7.046], [2.495, 0.456, 5.311], [5.3, 6.675, 6.757], [7.95, 10.469, 10.874], [0.832, 3.125, 6.416], [6.987, 2.667, 8.582], [6.82, 10.439, 8.049], [10.707, 9.105, 4.04]], "W": [[2.884, 10.303, 2.491], [4.384, 7.401, 0.931], [8.664, 5.898, 1.258], [2.458, 4.586, 2.342], [10.36, 0.453, 1.362]], "Zr": [[10.727, 6.041, 4.568], [4.53, 3.501, 6.335], [7.797, 2.089, 5.464], [0.503, 6.508, 7.835], [8.307, 7.753, 6.428], [6.628, 7.326, 9.632], [0.373, 9.62, 7.277], [3.435, 8.964, 8.35]]}}, "run_times": ["melt and quench on the learned potential PET-MAD-S 1.6 (with VASP's single points, to correct its pressure), 6 runs (97 to 103 atoms): 8,661 to 14,558 s each on 4 vCPUs (AMD EPYC).", "r²SCAN+rVV10 relaxation in VASP, 6 runs (97 to 103 atoms): 1,159 to 3,243 s each on 16 vCPUs (AMD EPYC, Intel Xeon).", "r²SCAN response to a field in VASP, 4 runs (97 to 103 atoms): 2,450 to 4,901 s each on 16 vCPUs (AMD EPYC, Intel Xeon).", "r²SCAN+rVV10 force constants in VASP, 4 runs (97 to 103 atoms): 882 to 1,284 s each on 16 vCPUs (AMD EPYC, Intel Xeon).", "r²SCAN+rVV10 elastic constants in VASP, 6 runs (97 to 103 atoms): 1,827 to 2,623 s each on 16 vCPUs (AMD EPYC).", "HSE06 levels in VASP, 4 runs (97 to 103 atoms): 496 to 662 s each on 16 vCPUs (AMD EPYC).", "r²SCAN optical spectrum in VASP, 4 runs (97 to 103 atoms): 903 to 1,698 s each on 16 vCPUs (AMD EPYC, Intel Xeon)."]}